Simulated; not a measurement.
{"formula": "RbTmS2", "space_group": "R-3m", "property": "relaxed structure and formation energy", "method": {"name": "r²SCAN+rVV10", "program": "our DFT code", "known_error": "On compounds with a large volume per atom in our tests, it missed measured formation enthalpies by 0.06 eV per atom and volumes by 1.7% on average. Its competing phases and elements may have used one too. Put on one zero, their energies agreed within 0.13 meV per atom in nine of ten, but about one magnetic run in fifty ended in another state."}, "notes": ["A learned potential took the relaxation's first steps, and DFT finished it. No distortion of lower symmetry was looked for, except any that an order of spins or orbitals brings, so the crystal may be unstable against one.", "The hull is built from a list of measured and predicted phases of these elements, in the same method. Most of those were relaxed by a learned potential and then loosely by DFT, which in a few left the potential's cell as it was.", "Tm is calculated as trivalent, with its 4f electrons held in the core, so their moment and levels are left out. Its PAW file is pslibrary's, regenerated with an added f projector that was set by agreement with VASP.", "The gap in r²SCAN+rVV10 is usually too narrow, but the 4f levels that are left out, above all Pr's and Tb's, can really lie inside a wide gap, and make the real one narrower still."], "caution": "Some of these results are doubtful; see the notes after them.", "structure": {"cell": {"a": 3.978, "c": 22.794}, "sites": [["Rb", "3a", 0, 0, 0], ["Tm", "3b", 0, 0, 0.5], ["S", "6c", 0, 0, 0.2304]], "relaxed_in": "r²SCAN+rVV10", "before_relaxation": {"source": "a measured one from the Crystallography Open Database", "space_group": "R-3m", "cell": {"a": 4.02, "c": 22.838}, "sites": [["Rb", "3a", 0, 0, 0], ["Tm", "3b", 0, 0, 0.5], ["S", "6c", 0, 0, 0.2305]]}}, "values": {"formation_energy_eV_per_atom": -2.177, "energy_above_hull_meV_per_atom": 0, "band_gap_eV": 2.65, "gap_is_direct": false, "least_direct_gap_eV": 3.41, "density_g_per_cm3": 5.08, "volume_Å3_per_atom": 26.04, "magnetic_order_without_4f_moments": "none", "dimensions_of_bonding": 3, "is_polar": false, "nearest_neighbours_Å": {"Tm–S": 2.72, "Rb–S": 3.28}, "neighbours": {"Rb": "6 S at 3.28 Å", "Tm": "6 S at 2.72 Å [TmS₆ octahedron, angles 86 to 94°]", "S": "3 Tm at 2.72 Å and 3 Rb at 3.28 Å"}, "shortest_distances_of_other_pairs_Å": {"Rb–Rb": 3.98, "Tm–Tm": 3.98}, "lowest_mixture_of_other_formulas": [{"formula": "RbTm5S8", "space_group": "C2/m", "share_of_atoms": 0.7, "formation_energy_eV_per_atom": -2.333, "structure_is_from": "Alexandria"}, {"formula": "Rb2S", "space_group": "Fm-3m", "share_of_atoms": 0.3, "formation_energy_eV_per_atom": -1.227, "structure_is_from": "the Materials Project"}], "energy_above_that_mixture_meV_per_atom": -176}, "measured": ["Measured at 293 K: a = 4.020 Å and c = 22.838 Å (European Journal of Solid State and Inorganic Chemistry 33, 213, 1996; COD 4030788). The relaxed volume is 2.3% smaller. In the measured cell, the relaxed fractional coordinates put every atom within 0.01 Å of its measured place.", "Measured: volume 26.64 Å³/atom (293 K, diffraction)."], "notes_on_the_results": {"notes": ["The formation energy is relative to bcc Rb, hcp Tm (with weak ferromagnetic 5d moments in r²SCAN+rVV10; another order or stacking of that metal may lie slightly lower) and orthorhombic S₈.", "Another structure of this formula, one built by analogy with a form of CsTmS₂, in space group P6_3/mmc, lies 1 meV per atom above the crystal, which counts as a tie, and has nearly the same volume.", "The relaxed crystal is itself among the listed phases, one from the Materials Project, and the Materials Project or the COD lists a sample in its space group.", "Formation energies here have false steps from one lanthanide to the next. The energy above the hull mostly cancels these steps. These calculations overstate the lanthanides' contraction. In our r²SCAN tests against measured cells, insulators' volumes were typically 2% too large with Pr or Nd and 1 to 2% too small with Dy to Tm, against 0.5% too large with Y, La or Lu.", "No moments survive from a start with parallel spins.", "The band gap is indirect, from Γ to the zone-boundary point k = (0, 0.5, 1). The least direct gap lies at the zone-boundary point k = (0, 0.5, 1). Here k is in the reciprocal axes of the conventional cell."]}, "run_times": {"relaxation_and_ground_state": ["Our DFT code, r²SCAN+rVV10 single point, 2 runs (4 atoms): 7 s (100 k-points, spin-polarised) and 7 s (400 k-points) on 4 vCPUs (AMD EPYC).", "Our DFT code, r²SCAN+rVV10 relaxation (4 atoms, 100 k-points, 5 steps): 7 s on 4 vCPUs (AMD EPYC).", "Our DFT code, r²SCAN+rVV10 single point with band energies, 2 runs (4 atoms, 100 k-points): 5 s (bands at 80 k-points) and 7 s (bands at 36 k-points) on 4 vCPUs (AMD EPYC).", "Together these used 2.2 vCPU-minutes."]}}